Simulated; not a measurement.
{"material": "amorphous SiO₂/largely crystalline HfO₂ with an oxide layer of 50% La and 50% U", "family": "dipole layers between amorphous silica and largely crystalline hafnia", "design": {"dopant": "U", "codopant": "La", "share": 50}, "added_cations_1e14_per_cm2": {"La": 3.63, "U": 3.63}, "method": "Learned potentials made this structure. NEP89 quenched the two films, and PET-MAD relaxed them, and then, with every mass set to 25 u, melted the middle of the stack at 5000 K, held it at 3200 K for 4.5 ps, cooled it to 1400 K in 9 ps and then to 100 K, and relaxed it. r²SCAN at 500 eV (PAW, Γ point, dipole correction) then relaxed it for up to 12 steps, towards 0.12 eV/Å. Atoms tagged 0 stayed where the potentials put them, and those tagged 2 moved as one body. The undoped stacks' and crystalline oxides' values were calculated beforehand in the DFT code, with the same PAW files. A threshold shift is the vacuum step of a blank, which is the same stack with a layer of HfO₂, less this stack's.", "check_against_measurements": "This method missed its check: for six elements, differences between mean shifts were 0.32 V off, where 0.25 was allowed and predicting no change gives 0.44. That supports a large change's direction, and not its size. The other quantities are unchecked. No measured shift was compared for U.", "limits": "There is no silicon channel, gate metal or fixed charge, and the layer was put at the interface by hand. The potentials have no explicit long-range electrostatics. PET-MAD's energies favour large dipoles more than r²SCAN's do, so it probably exaggerates differences between layers. The slab's free faces can set its gap. The melt's height is fixed by an assumed volume for each oxide, which the added thickness mostly repeats.", "note": "This is one small glass. Its step scatters from glass to glass by 0.6 to 1.2 V, depending on the layer, so only the mean of many is a prediction. A state's shares are as the DFT code divides it among the atoms, and another division would give other shares.", "zero_of_the_shifts": "The blank only adds HfO₂ to HfO₂, which should shift nothing, yet its vacuum step lies 0.26 ± 0.05 V from that of the stack with no layer, for an unknown cause. So the zero of these shifts is unsure by about that much, and those from the blank were mostly more negative than the measured ones.", "threshold_shift_of_all_cells_V": {"mean": -0.339, "standard_error": 0.064, "cells": 125, "mean_from_the_stack_with_no_layer": -0.081}, "r2SCAN": {"vacuum_step_hafnia_less_silica_eV": -1.776, "slab_gap_eV": 1.372, "highest_filled_state_shares": {"Si": 0.0, "O": 0.94, "Hf": 0.06, "La": 0.0, "U": 0.0}, "lowest_empty_state_shares": {"Si": 0.0, "O": 0.08, "Hf": 0.0, "La": 0.0, "U": 0.91}, "threshold_shift_V": -0.007, "largest_force_left_eV_per_angstrom": 0.065, "dopants": {"La": {"effective_coordination_number": 5.39, "oxygen_bond_angstrom": 2.429, "share_of_its_oxygens_on_Si": 0.43, "share_of_its_oxygens_on_Hf": 0.43}, "U": {"effective_coordination_number": 4.51, "oxygen_bond_angstrom": 2.02, "share_of_its_oxygens_on_Si": 0.17, "share_of_its_oxygens_on_Hf": 0.56}}, "Si_O_Si_bridges": 42, "oxygens_on_one_Si": 12, "O_O_bonds": 0}, "structure_from_the_learned_potentials": {"cell_angstrom": [10.5, 10.5, 30.0], "elements": "Si Si Si O O Si O Si O O O O O Si O Si O Si O O O Si O O Si O O O O O Si Si Si O Si Si O Si O O O O Si O Si O O O O O Si Si O O O Si Si O O O Si O O Si O O O O O O O O O O Hf O Hf Hf Hf O O Hf O O O O O O Hf Hf O Hf Hf O O Hf Hf O O Hf Hf Hf O O O Hf O Hf O Hf Hf O O O O O Hf O O Hf O O O O O O O O O O Hf O O O O O Hf O O Hf O O O Hf La O O La O O O O O U O U O O O O O O O O U U La La O O", "tags": "01111111100001010101110111110010001100111110011111000000000100001001011121112222112112211221212212122121211122121112112211112121121122212122222111111111111111111111111111", "positions_angstrom": [[6.223, 4.49, 6.498], [6.107, 4.45, 9.613], [8.372, 2.573, 10.684], [0.131, 5.586, 11.736], [7.075, 4.144, 13.709], [1.378, 5.703, 10.749], [0.954, 4.974, 9.33], [9.042, 8.339, 11.862], [9.301, 7.514, 13.28], [4.187, 0.811, 5.847], [7.568, 8.087, 5.949], [6.368, 3.982, 8.025], [7.666, 4.291, 5.75], [5.524, 4.447, 13.854], [9.73, 7.758, 7.43], [3.198, 0.735, 11.359], [4.166, 2.169, 8.041], [4.278, 10.052, 14.022], [9.373, 4.705, 7.684], [2.763, 2.311, 11.308], [5.683, 7.713, 15.719], [9.368, 8.097, 14.849], [4.89, 8.663, 6.302], [2.753, 1.089, 19.154], [4.645, 7.27, 14.557], [6.14, 6.057, 10.006], [8.179, 7.357, 10.833], [6.48, 9.155, 10.369], [3.679, 10.112, 8.141], [10.27, 10.38, 7.158], [7.234, 10.303, 9.432], [9.988, 9.17, 8.171], [6.169, 7.696, 6.758], [6.127, 0.39, 8.323], [6.812, 7.569, 9.933], [3.671, 3.689, 11.414], [9.416, 6.224, 5.4], [9.2, 7.764, 5.895], [9.629, 3.066, 9.811], [1.274, 2.765, 17.055], [1.514, 4.44, 14.261], [3.325, 6.765, 15.513], [1.333, 8.752, 10.358], [8.571, 9.499, 8.848], [10.389, 3.931, 8.697], [2.204, 10.033, 10.896], [7.761, 1.128, 10.225], [4.694, 3.865, 10.157], [1.933, 7.245, 10.475], [8.414, 9.357, 15.046], [9.216, 4.729, 6.054], [3.746, 9.859, 6.521], [6.428, 7.874, 8.381], [5.076, 3.48, 5.892], [2.205, 9.547, 5.98], [0.645, 10.102, 5.824], [0.906, 2.618, 6.155], [0.977, 9.071, 8.792], [0.717, 1.18, 5.352], [2.662, 4.933, 11.38], [3.995, 2.358, 6.421], [5.842, 6.102, 6.459], [2.51, 2.918, 6.029], [4.596, 0.791, 8.804], [4.497, 0.757, 10.383], [0.59, 2.769, 7.775], [10.373, 3.712, 5.478], [10.458, 8.716, 11.187], [10.183, 8.895, 5.129], [4.54, 3.662, 12.801], [3.692, 0.446, 12.839], [0.46, 8.282, 15.324], [9.702, 4.657, 23.049], [5.636, 8.254, 18.823], [7.757, 4.62, 19.411], [0.944, 6.404, 21.088], [0.954, 0.522, 23.342], [6.202, 8.43, 24.439], [2.698, 3.184, 24.441], [6.202, 9.904, 23.049], [3.413, 4.341, 17.38], [9.891, 2.285, 20.82], [6.202, 1.932, 22.856], [0.931, 5.868, 16.741], [4.326, 5.994, 21.234], [4.45, 1.887, 24.814], [0.952, 1.892, 24.814], [4.418, 0.728, 21.219], [6.137, 2.021, 20.653], [9.702, 3.186, 24.441], [2.704, 9.907, 23.055], [9.573, 7.159, 20.672], [6.199, 3.183, 24.44], [7.982, 5.896, 21.209], [0.952, 7.14, 24.814], [9.705, 8.435, 24.443], [4.363, 9.813, 19.653], [2.702, 1.934, 22.855], [9.224, 6.076, 18.928], [4.452, 0.52, 23.34], [4.45, 5.769, 23.334], [8.204, 10.032, 19.692], [6.205, 7.181, 22.852], [3.546, 9.602, 17.702], [7.948, 1.888, 24.812], [0.966, 10.214, 19.364], [6.47, 3.008, 18.814], [2.769, 2.304, 20.802], [7.953, 7.137, 24.808], [0.951, 5.774, 23.338], [6.071, 7.213, 20.726], [0.948, 4.334, 24.867], [1.037, 3.347, 20.634], [0.958, 0.799, 21.202], [2.934, 6.99, 18.488], [4.451, 4.328, 24.862], [9.387, 5.406, 16.942], [2.393, 9.088, 20.171], [9.708, 1.936, 22.857], [2.703, 8.433, 24.441], [4.535, 8.47, 21.106], [6.199, 0.336, 19.401], [7.632, 1.822, 16.218], [8.005, 0.803, 21.258], [7.95, 4.33, 24.863], [7.747, 8.334, 20.638], [9.704, 9.907, 23.054], [6.114, 5.686, 19.433], [4.495, 3.194, 20.672], [6.201, 4.654, 23.049], [2.799, 7.172, 20.707], [10.023, 9.088, 20.256], [4.454, 7.135, 24.807], [2.701, 7.184, 22.854], [9.713, 7.186, 22.855], [8.864, 6.765, 15.649], [7.951, 5.769, 23.336], [7.335, 4.855, 17.211], [2.699, 4.656, 23.052], [7.952, 0.519, 23.341], [4.454, 9.577, 24.866], [7.951, 9.579, 24.866], [0.954, 9.582, 24.871], [6.25, 3.047, 16.827], [9.296, 4.732, 13.296], [3.2, 10.042, 15.246], [7.258, 3.741, 10.496], [5.119, 6.306, 17.53], [5.089, 4.106, 15.422], [10.051, 1.214, 15.232], [8.834, 2.529, 12.225], [4.932, 1.464, 17.003], [9.795, 1.056, 19.196], [9.806, 2.061, 16.855], [8.344, 9.869, 17.769], [1.857, 7.834, 16.843], [0.645, 8.362, 18.171], [9.352, 3.472, 18.235], [9.639, 3.904, 15.641], [4.312, 8.479, 13.552], [5.143, 6.03, 13.672], [1.092, 0.19, 17.274], [5.738, 0.088, 14.453], [8.346, 9.71, 12.247], [2.933, 0.963, 16.836], [2.394, 4.296, 15.832], [6.478, 9.807, 16.676], [7.951, 0.789, 13.686], [3.015, 2.286, 15.338], [8.052, 3.235, 20.81]]}, "structure_after_r2SCAN": {"cell_angstrom": [10.5, 10.5, 30.0], "elements": "Si Si Si O O Si O Si O O O O O Si O Si O Si O O O Si O O Si O O O O O Si Si Si O Si Si O Si O O O O Si O Si O O O O O Si Si O O O Si Si O O O Si O O Si O O O O O O O O O O Hf O Hf Hf Hf O O Hf O O O O O O Hf Hf O Hf Hf O O Hf Hf O O Hf Hf Hf O O O Hf O Hf O Hf Hf O O O O O Hf O O Hf O O O O O O O O O O Hf O O O O O Hf O O Hf O O O Hf La O O La O O O O O U O U O O O O O O O O U U La La O O", "tags": "01111111100001010101110111110010001100111110011111000000000100001001011121112222112112211221212212122121211122121112112211112121121122212122222111111111111111111111111111", "positions_angstrom": [[6.223, 4.49, 6.498], [6.071, 4.452, 9.6], [8.331, 2.566, 10.666], [0.061, 5.597, 11.712], [6.881, 4.221, 13.731], [1.334, 5.698, 10.754], [0.952, 4.961, 9.335], [9.018, 8.302, 11.824], [9.157, 7.456, 13.249], [4.187, 0.811, 5.847], [7.568, 8.087, 5.949], [6.368, 3.982, 8.025], [7.666, 4.291, 5.75], [5.311, 4.428, 13.822], [9.73, 7.758, 7.43], [3.122, 0.751, 11.292], [4.166, 2.169, 8.041], [4.006, 10.019, 13.959], [9.373, 4.705, 7.684], [2.673, 2.314, 11.173], [5.335, 7.641, 15.654], [9.086, 8.009, 14.814], [4.89, 8.663, 6.302], [2.4, 0.956, 19.097], [4.301, 7.222, 14.478], [6.112, 6.052, 10.008], [8.17, 7.34, 10.784], [6.459, 9.142, 10.366], [3.679, 10.112, 8.141], [10.27, 10.38, 7.158], [7.225, 10.285, 9.425], [9.988, 9.17, 8.171], [6.169, 7.696, 6.758], [6.127, 0.39, 8.323], [6.786, 7.558, 9.92], [3.593, 3.674, 11.347], [9.416, 6.224, 5.4], [9.2, 7.764, 5.895], [9.602, 3.074, 9.818], [0.99, 2.623, 17.006], [1.183, 4.31, 14.196], [2.978, 6.705, 15.436], [1.316, 8.726, 10.349], [8.571, 9.499, 8.848], [10.389, 3.931, 8.697], [2.172, 10.017, 10.858], [7.731, 1.112, 10.237], [4.641, 3.888, 10.122], [1.914, 7.224, 10.47], [8.113, 9.254, 14.994], [9.216, 4.729, 6.054], [3.746, 9.859, 6.521], [6.428, 7.874, 8.381], [5.076, 3.48, 5.892], [2.205, 9.547, 5.98], [0.645, 10.102, 5.824], [0.906, 2.618, 6.155], [0.977, 9.071, 8.792], [0.717, 1.18, 5.352], [2.607, 4.93, 11.41], [3.995, 2.358, 6.421], [5.842, 6.102, 6.459], [2.51, 2.918, 6.029], [4.596, 0.791, 8.804], [4.479, 0.749, 10.392], [0.59, 2.769, 7.775], [10.373, 3.712, 5.478], [10.453, 8.671, 11.206], [10.183, 8.895, 5.129], [4.433, 3.562, 12.749], [3.507, 0.504, 12.814], [0.167, 8.219, 15.329], [9.328, 4.528, 23.002], [5.281, 8.121, 18.796], [7.406, 4.507, 19.371], [0.579, 6.28, 21.051], [0.578, 0.393, 23.296], [5.827, 8.302, 24.392], [2.323, 3.055, 24.395], [5.827, 9.776, 23.003], [3.085, 4.27, 17.308], [9.514, 2.156, 20.777], [5.827, 1.803, 22.81], [0.63, 5.782, 16.662], [3.951, 5.871, 21.175], [4.075, 1.758, 24.768], [0.577, 1.764, 24.768], [4.048, 0.597, 21.166], [5.772, 1.899, 20.597], [9.327, 3.057, 24.395], [2.328, 9.778, 23.009], [9.208, 7.03, 20.638], [5.824, 3.054, 24.394], [7.611, 5.764, 21.153], [0.577, 7.012, 24.768], [9.33, 8.306, 24.397], [4.018, 9.678, 19.609], [2.328, 1.806, 22.809], [8.891, 5.952, 18.884], [4.077, 0.392, 23.294], [4.075, 5.64, 23.288], [7.838, 9.889, 19.659], [5.83, 7.052, 22.806], [3.266, 9.5, 17.614], [7.573, 1.759, 24.766], [0.597, 10.097, 19.327], [6.139, 2.891, 18.754], [2.405, 2.164, 20.762], [7.578, 7.009, 24.761], [0.576, 5.645, 23.292], [5.703, 7.077, 20.678], [0.573, 4.206, 24.821], [0.674, 3.196, 20.587], [0.596, 0.658, 21.147], [2.592, 6.904, 18.372], [4.076, 4.2, 24.816], [9.074, 5.309, 16.906], [2.037, 8.945, 20.068], [9.333, 1.808, 22.811], [2.328, 8.304, 24.395], [4.163, 8.345, 21.068], [5.844, 0.214, 19.345], [7.334, 1.725, 16.17], [7.648, 0.678, 21.206], [7.575, 4.201, 24.817], [7.388, 8.2, 20.609], [9.33, 9.778, 23.008], [5.756, 5.558, 19.374], [4.126, 3.055, 20.596], [5.826, 4.525, 23.003], [2.429, 7.055, 20.694], [9.674, 8.941, 20.19], [4.078, 7.007, 24.761], [2.326, 7.055, 22.808], [9.338, 7.058, 22.809], [8.59, 6.654, 15.58], [7.576, 5.64, 23.29], [7.02, 4.757, 17.168], [2.324, 4.528, 23.006], [7.577, 0.39, 23.295], [4.079, 9.448, 24.82], [7.576, 9.45, 24.82], [0.579, 9.454, 24.825], [5.944, 2.95, 16.771], [9.148, 4.719, 13.224], [2.901, 10.016, 15.17], [7.208, 3.729, 10.496], [4.821, 6.199, 17.444], [4.821, 4.058, 15.375], [9.754, 1.132, 15.189], [8.721, 2.519, 12.236], [4.592, 1.404, 16.968], [9.435, 0.931, 19.138], [9.484, 1.944, 16.819], [8.006, 9.716, 17.742], [1.556, 7.759, 16.802], [0.288, 8.209, 18.089], [9.032, 3.349, 18.202], [9.368, 3.785, 15.64], [3.978, 8.444, 13.485], [4.805, 5.976, 13.611], [0.762, 0.052, 17.214], [5.488, -0.02, 14.403], [8.334, 9.683, 12.204], [2.6, 0.883, 16.789], [2.075, 4.206, 15.764], [6.149, 9.722, 16.62], [7.723, 0.708, 13.594], [2.727, 2.22, 15.285], [7.689, 3.113, 20.765]]}, "run_times": ["melt and quench of 2 cells with the learned potential PET-MAD, 64 runs (170 atoms): 2,102 to 7,234 s each on 4 vCPUs (AMD EPYC, Intel Xeon).", "r²SCAN relaxation, 128 runs (170 atoms): 391 to 4,549 s each on 16 vCPUs (AMD EPYC, Intel Xeon).", "HSE06 single point, 4 runs (170 atoms): 601 to 2,364 s each on 16 vCPUs (AMD EPYC, Intel Xeon)."]}